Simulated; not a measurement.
{"formula": "LiVPt6", "space_group": "P4/mmm", "property": "Bader charges", "method": {"name": "r²SCAN, with Bader's analysis of the density", "program": "our DFT code", "known_error": "In our tests on over 100 crystals, our DFT code's and VASP's mean charges of an element differed by 0.01 e in the median, and by about 0.3 e at most, in perchlorates, where our DFT code's match a calculation with all the electrons."}, "notes": ["Sites are numbered by element in the order of the structure's list, and are given only where an element's atoms differ by 0.05 e or more.", "A Bader charge is not an oxidation state: in a salt it's usually smaller, and in an alloy it also counts how the atoms share the space.", "Our own script averages the atoms' charges, and gives any maximum of the density on a bond between two like atoms of a non-metal or metalloid to those atoms.", "Electrons between the atoms, as in an electride, count as an atom's unless the density has a maximum there.", "The values leave out spin–orbit coupling.", "The remaining notes are on the crystal's structure and ground state.", "r²SCAN can give a metal moments that are too large, or that the real one lacks, and can choose the wrong order."], "structure": {"cell": {"a": 3.874, "c": 7.689}, "sites": [["Li", "1a", 0, 0, 0], ["V", "1b", 0, 0, 0.5], ["Pt", "1c", 0.5, 0.5, 0], ["Pt", "1d", 0.5, 0.5, 0.5], ["Pt", "4i", 0, 0.5, 0.2518]], "relaxed_in": "r²SCAN", "starting_structure": "a calculated one from the Alexandria database"}, "values": {"mean_charges_e": {"Li": 0.87, "V": 1.46, "Pt": -0.39}, "charges_of_unlike_sites_e": {"Pt1": -0.33, "Pt2": -0.43, "Pt3": -0.39}, "mean_basin_volumes_Å3": {"Li": 3.0, "V": 8.8, "Pt": 17.3}}, "ground_state": {"method": "r²SCAN", "program": "our DFT code", "energy_above_hull_meV_per_atom": 0, "magnetic_order": "antiferromagnetic"}, "run_times": {"this_property": ["Our DFT code, r²SCAN single point with Bader charges (16 atoms, 400 k-points, spin-polarised): 80 s on 16 vCPUs (Intel Xeon)."]}}